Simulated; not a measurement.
{"formula": "ZnCO3", "space_group": "R-3c", "property": "relaxed structure and ground state", "method": {"name": "PBEsol", "program": "VASP 6.6.1", "in_general": "The crystal is relaxed with density functional theory in VASP, a plane-wave PAW code, using PBEsol, a GGA functional, with spin. DFT starts from a learned potential's guess (PET-MAD or PET-OMat) where that lies near the starting structure, and from the starting structure too where the guess goes far. A few collinear magnetic orders are tried wherever a moment survives, and the relaxation keeps the starting symmetry unless such an order lowers it. All this is at 0 K, for perfectly ordered crystals, without zero-point energy, spin–orbit coupling, a Hubbard U or long-range dispersion forces. VASP gives the energies, forces and stresses, and our own optimiser moves the atoms and the cell, with the stress corrected for the finite cutoff."}, "values": {"volume_Å3_per_atom": 9.33, "density_g_per_cm3": 4.46, "formation_energy_eV_per_atom": -1.49, "band_gap_eV": 3.63, "least_direct_gap_eV": 4.59, "magnetic_order": "none"}, "structure": {"cell": {"a": 4.656, "c": 14.905}, "sites": [["Zn", "6b", 0, 0, 0], ["C", "6a", 0, 0, 0.25], ["O", "18e", 0.2771, 0, 0.25]], "relaxed_in": "PBEsol", "starting_structure": "a measured one from the Crystallography Open Database", "before_relaxation": {"space_group": "R-3c", "cell": {"a": 4.653, "c": 15.025}, "sites": [["Zn", "6b", 0, 0, 0], ["C", "6a", 0, 0, 0.25], ["O", "18e", 0.2764, 0, 0.25]]}}, "measured": ["Measured at an unlisted temperature: a = 4.653 Å and c = 15.025 Å (American Mineralogist 46, 1283, 1961; COD 9000099). The relaxed volume is 0.7% smaller. In the measured cell, the relaxed fractional coordinates put every atom within 0.01 Å of its measured place."], "notes_on_the_results": {"notes": ["Relaxed ZnCO₃: space group R-3c, 10 atoms in the primitive cell, 9.33 Å³ per atom, 4.46 g/cm³", "Neighbours: Zn has 6 O at 2.10 Å [ZnO₆ octahedron]. C has 3 O at 1.29 Å. O has 1 C at 1.29 Å and 2 Zn at 2.10 Å. The shortest Zn–Zn distance is 3.66 Å.", "Formation energy: −1.490 eV per atom, from hcp Zn (space group P6_3/mmc), graphite (space group P6_3/mmc) and O₂ molecules.", "Magnetism: no moments survive from a start with parallel spins.", "Band gap (PBEsol): 3.63 eV, indirect, from the zone-boundary point k = (0, 0.5, 1) to a point near k = (0, 0, 1). The least direct gap is 4.59 eV, at a point near k = (0, 0, 0.63). Here k is in the reciprocal axes of the conventional cell."]}, "run_times": {"this_calculation": ["VASP, PBEsol single point, 2 runs (10 atoms): 16 s (245 k-points) and 19 s (4×4×4 k-mesh, spin-polarised, light settings) on 16 vCPUs (Intel Xeon).", "The learned potential PET-OMat, finite-difference Hessian to precondition DFT's relaxation (10 atoms): 13 s on 4 vCPUs (AMD EPYC).", "VASP, PBEsol relaxation (10 atoms, 4×4×4 k-mesh, 3 steps): 24 s on 16 vCPUs (Intel Xeon).", "VASP, PBEsol single point with band energies (10 atoms, 100 k-points, bands at 139 k-points): 59 s on 16 vCPUs (AMD EPYC).", "Together these used 32 vCPU-minutes."]}}